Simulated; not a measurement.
{"property": "core-level binding energies and their shifts (XPS)", "surface": "hydroxylated α-Al₂O₃(0001), with 15.3 bridging OH per nm²", "species": "Ti(OMe)4 (tetramethoxotitanium), adsorbed whole. Its Ti is bonded to 1 O of the surface. It accepts 5 hydrogen bonds.", "structure_from": "r²SCAN+rVV10 in our DFT code relaxed it, after a search with a learned potential. It's the lowest structure found in which the adsorbate stays whole, and its reactions, which may lead lower, weren't searched for. In that functional it lies at -1.41 eV from the clean slab and the free adsorbate.", "series": ["Core levels after adsorption of compounds of Ti on hydroxylated α-Al₂O₃(0001), with 15.3 bridging OH per nm², changing the ligands", "Core levels after adsorption of the compounds M(OMe)4 on hydroxylated α-Al₂O₃(0001), with 15.3 bridging OH per nm², changing the central atom M", "Core levels after adsorption of Ti(OMe)4 on hydroxylated crystalline oxides, changing the oxide", "Core levels after adsorption of Ti(OMe)4 on the metals, nitrides and oxides that meet in selective deposition, changing the surface", "Core levels after adsorption of Ti(OMe)4 on α-Al₂O₃(0001), changing how the surface is ended"], "slab": "The slab was cut from the bulk crystal, with 4 Al–O₃–Al layers, of which the lowest is held. Each outer Al was replaced by three H. Its back is bare and relaxed. Here its cell has 49 Al, 88 O, 33 H, Ti and 4 C in all, on 1.37 nm², which makes 0.73 of the added species per nm².", "definition": "A binding energy is the energy that takes one electron out of that atom's core shell, with the other electrons relaxed and the nuclei held, as in the main line of an X-ray photoelectron spectrum (XPS). It counts from the clean face's vacuum level, with the substrate's own lines held where they are on the clean face, as spectra are aligned in practice. A measured spectrum counts from the sample's Fermi level, and so lies several eV lower, so it's the distances between the lines here, the substrate's included, that compare with one. A shift is this line less the other, so that a positive one is a higher binding energy. Its initial-state part is the change in the depth of the shell's Kohn–Sham level without a hole, and its final-state part is the rest, which is negative where the hole is better screened. Satellites, multiplets and vibrations are left out.", "method": "Plane-wave PAW DFT in VASP 6.6.1, in r²SCAN, HSE06 and PBEsol, all on that one structure, with a cutoff of 450 eV, real-space projectors, Gaussian smearing of 0.05 eV, the Γ point, and the Coulomb kernel cut off across the vacuum. The PAW files are Al_GW, O, H, Ti_sv and C. Each energy is the difference of two self-consistent total energies, with and without the hole (ΔSCF). The hole is spherical and has no spin, and the rest of the core is frozen. The runs have no spin. The electron leaves the slab. Our own classical correction turns the thin slab, with a hole in every cell, into a thick solid with one hole. It treats the hole as a charge in a layered dielectric (after Komsa and Pasquarello, Phys. Rev. Lett. 110, 095505, 2013), whose permittivity is the slab's own answer to a field in r²SCAN. With a hole the bands' fillings are held, with few or no empty bands, so VASP's warnings of too few bands and of their order are expected. The energy is minimised until a step gains under 3 meV, or for at most 16 steps (twice, if those still gain over 30), in PBEsol from the ground state's orbitals, and then in each other functional from the last one's. That aims at the state which grows out of the ground state, though where the hole pulls an empty level down, electrons can drift into it. Charges are Bader's, from critic2, and count the hole's own. They're only a rough guide to a shift, since a hole makes its atom's basin swell, and the border between two atoms of one element moves easily. So a species' gain of Bader electrons overstates what the hole draws from the slab, most of all where its atom is bonded to the surface. A bond here is a distance within about 0.4 Å of the sum of two covalent radii.", "scale": "The calculation gives only differences, so each functional is made to match one measured line of each element, which no shift depends on: Ti 2p3/2 at 453.8 eV from the Fermi level in titanium (as given by the X-Ray Data Booklet), with HSE06 made to match r²SCAN on TiCl4 gas instead; O 1s at 539.9 eV in H2O gas (as given by Ozaki et al., 2016); C 1s at 290.84 eV in CH4 gas (as given by Wang and Chong, 2025); Al 2p3/2 at 72.7 eV from the Fermi level in aluminium (as given by Preobrajenski et al., 2021), with HSE06 made to match r²SCAN on AlCl3 gas instead. ", "known_errors": "Our lab check was on OH, water and small molecules on oxides, half of them on TiO₂. r²SCAN missed 14 measured shifts between two lines of one element in one sample by 0.30 eV on average, or 11% of their mean size (HSE06 by 0.31 eV and PBEsol by 0.29 eV), and by 1.1 at most, and had the right sign in 14 of the 14 of 0.2 eV or more. It missed 4 distances between lines of unlike elements by 0.34 eV on average, or 0.16% (HSE06 by 0.26 eV and PBEsol by 0.53 eV), and by 0.5 at most. That met our own marks. It had no case like this one, with such a species on this sort of substrate, so these values' errors may be larger. A transition metal's own line in a compound is less sure: r²SCAN missed 6 measured shifts of Ti, Cr, Fe and Co between gases by 0.45 eV on average, or 18% (HSE06 by 0.30 eV). The scale of Ti and Al is set in a metallic crystal, and carries over to other materials less well. On such scales r²SCAN's binding energies of gases were off from measurements by -0.1 to +0.1 eV for Sn, -1.2 to -0.3 eV for Ti, -1.1 to -0.3 eV for Cr, +0.3 to +0.4 eV for Fe and +0.2 to +0.9 eV for Co (at most 0.3%), and no other element was tested. A distance between such a line and another element's has that error too, and shifts between like compounds should be surer. On the molecules by which we chose the PAW files, r²SCAN's shifts differed on average from those of all-electron PySCF, whose whole core relaxes, by 0.09 eV for Ti (3%; 3 molecules; 0.10 eV in the final-state part alone), 0.03 eV for O (2%; 8 molecules; 0.05 eV in the final-state part alone), 0.05 eV for C (1%; 10 molecules; 0.03 eV in the final-state part alone) and 0.15 eV for Al (6%; 6 molecules; 0.09 eV in the final-state part alone). In tests on a few insulators and semiconductors, a line moved by 0.03 eV on average and 0.16 at most with the holes twice as far apart, at the same coverage (21 holes, in PBEsol); by 0.03 eV on average and 0.10 at most with a thicker slab (9 holes, in PBEsol); by 0.01 eV on average and 0.08 at most with a finer k-mesh (15 holes, in PBEsol); by 0.03 eV on average and 0.13 at most with a cutoff of 600 eV and exact projectors (9 holes, in r²SCAN). Between our thin slabs of one compound, the distance of the substrate's own lines from each other varies by up to about 0.4 eV (0.7 in SrTiO₃). No shift of a surface species from a free molecule was checked against measurements, and such a one also has the error of the face's vacuum level. The lines are for this coverage, and include the field of the species in the other cells. In three PBEsol tests outside metals, a quarter of the coverage moved a line by 0.14 to 0.37 eV, or 14 to 27% of the species' change to the vacuum level. A line also depends on its structure: bonds 0.02 Å shorter moved one molecule's Hf 4f by 0.22 eV.", "substrate": {"about": "Its own lines are of a hole on one atom near the clean slab's middle, which is only 4 Å under its outermost atoms, moved by their initial-state shifts to the mean of that element's atoms there.", "binding_energy_eV": {"Al 2p3/2": {"r²SCAN": 77.52, "HSE06": 77.42, "PBEsol": 77.28}, "O 1s": {"r²SCAN": 534.24, "HSE06": 534.16, "PBEsol": 534.34}}, "standard_deviation_of_those_atoms'_levels_in_r²SCAN_eV": {"Al": 0.13, "O": 0.04}, "electronic_permittivity_in_the_slab's_middle_in_r²SCAN": 3.1, "change_of_the_vacuum_level_from_the_clean_face's_in_r²SCAN_eV": -0.19}, "lines": [{"line": "Ti 2p3/2", "atom": "Ti1", "which_is": "Ti in Ti(OMe)4, bonded to 4 O, and to O of the surface", "atoms_like_it_with_itself": 1, "bond_lengths_ang": {"O": [1.83, 1.84, 1.84, 1.87], "surface O": [2.24]}, "height_over_the_clean_face's_outermost_heavy_atom_ang": 2.4, "rerun": "So r²SCAN and HSE06 were run again from r²SCAN's own ground state, which stops sooner, with less of that transfer, and those are the values here. Where a transfer is real, the first value may be the better one. PBEsol's correction for the images takes the new dipole too. At first r²SCAN gave 461.81 eV.", "doubt": "Its energy was slow to settle, probably as electrons drifted into a level that the hole pulls down. So every functional's value may include some or all of that transfer, and a measured line may be split, or lie higher. ", "binding_energy_eV": {"r²SCAN": 462.1, "HSE06": 462.33, "PBEsol": 461.69}, "shifts": [{"from": "free Ti(OMe)4's Ti bonded to 4 O", "eV": {"r²SCAN": -0.55, "HSE06": -0.5, "PBEsol": -0.63}, "initial-state_part_in_r²SCAN_eV": 0.55, "final-state_part_in_r²SCAN_eV": -1.1}], "in_r²SCAN": {"bader_charge_without_and_with_the_hole_e": [2.27, 2.02], "species'_gain_of_bader_electrons_with_the_hole": 0.3, "correction_for_the_hole's_images_already_included_eV": 2.57}}, {"line": "O 1s", "atom": "O2", "which_is": "O in Ti(OMe)4, bonded to C and Ti", "atoms_like_it_with_itself": 4, "bond_lengths_ang": {"C": [1.41], "Ti": [1.84]}, "hydrogen_bonds": ["accepted from O, 2.14 Å from the H", "accepted from O, 1.98 Å from the H"], "height_over_the_clean_face's_outermost_heavy_atom_ang": 2.4, "binding_energy_eV": {"r²SCAN": 536.07, "HSE06": 536.06, "PBEsol": 536.17}, "shifts": [{"from": "the substrate's own line", "eV": {"r²SCAN": 1.83, "HSE06": 1.9, "PBEsol": 1.83}, "initial-state_part_in_r²SCAN_eV": 1.93, "final-state_part_in_r²SCAN_eV": -0.1}, {"from": "free Ti(OMe)4's O bonded to C and Ti", "eV": {"r²SCAN": -0.83, "HSE06": -0.86, "PBEsol": -0.82}, "initial-state_part_in_r²SCAN_eV": 0.08, "final-state_part_in_r²SCAN_eV": -0.91}], "in_r²SCAN": {"bader_charge_without_and_with_the_hole_e": [-1.18, -0.71], "species'_gain_of_bader_electrons_with_the_hole": 0.11, "range_of_the_like_atoms'_initial-state_shifts_from_this_one_eV": [-0.18, 0.04], "correction_for_the_hole's_images_already_included_eV": 2.59}}, {"line": "C 1s", "atom": "C3", "which_is": "C in Ti(OMe)4, bonded to 3 H and O", "atoms_like_it_with_itself": 4, "bond_lengths_ang": {"H": [1.09, 1.1, 1.1], "O": [1.41]}, "height_over_the_clean_face's_outermost_heavy_atom_ang": 3.0, "binding_energy_eV": {"r²SCAN": 291.05, "HSE06": 291.07, "PBEsol": 290.97}, "shifts": [{"from": "free Ti(OMe)4's C bonded to 3 H and O", "eV": {"r²SCAN": -0.9, "HSE06": -0.92, "PBEsol": -0.92}, "initial-state_part_in_r²SCAN_eV": 0.01, "final-state_part_in_r²SCAN_eV": -0.91}], "in_r²SCAN": {"bader_charge_without_and_with_the_hole_e": [0.52, -0.56], "species'_gain_of_bader_electrons_with_the_hole": 0.09, "range_of_the_like_atoms'_initial-state_shifts_from_this_one_eV": [-0.08, 0.02], "correction_for_the_hole's_images_already_included_eV": 2.62}}, {"line": "O 1s", "atom": "O4", "which_is": "surface O bonded to H and 2 Al, and to Ti of the species", "atoms_like_it_with_itself": 1, "bond_lengths_ang": {"H": [0.98], "Al": [1.89, 2.15], "species Ti": [2.24]}, "hydrogen_bonds": ["donated to O, 2.04 Å from the H", "donated to O, 2.11 Å from the H"], "height_over_the_clean_face's_outermost_heavy_atom_ang": 0.2, "binding_energy_eV": {"r²SCAN": 535.88, "HSE06": 535.85, "PBEsol": 535.83}, "shifts": [{"from": "the substrate's own line", "eV": {"r²SCAN": 1.64, "HSE06": 1.7, "PBEsol": 1.49}, "initial-state_part_in_r²SCAN_eV": 1.37, "final-state_part_in_r²SCAN_eV": 0.27}], "in_r²SCAN": {"bader_charge_without_and_with_the_hole_e": [-1.48, -0.93], "correction_for_the_hole's_images_already_included_eV": 2.35}}], "agreement_of_the_functionals": {"shifts_whose_sign_they_agree_on": 5, "shifts_whose_sign_they_disagree_on": 0, "their_mean_span": "0.09 eV, or 8% of the shifts' mean size"}, "clean_face's_top_atoms'_binding_energies_in_r²SCAN_eV": ["O bonded to H and 2 Al, 0.0 Å deep: 535.89", "O bonded to 4 Al, 2.2 Å deep: 534.48"], "structure": {"about": "In Å, with z along the outward normal. The atoms with lines are numbered, and the rest of the species and the slab's nearest atoms follow.", "cell_ang": [[12.576, 0.0, 0.0], [-6.288, 10.891, 0.0], [0.0, 0.0, 23.0]], "atoms": ["Ti1 0.00 0.00 0.00", "O2 0.63 -1.73 -0.05", "C3 2.40 1.64 0.56", "O4 -0.02 0.01 -2.24", "C 1.01 -2.70 0.90", "H 0.87 -2.31 1.91", "H 0.42 -3.61 0.77", "H 2.07 -2.96 0.76", "O 1.14 1.43 -0.06", "H 2.85 0.70 0.88", "H 2.28 2.28 1.44", "H 3.06 2.14 -0.15", "C -2.84 0.66 0.81", "O -1.79 0.54 -0.12", "H -2.78 1.62 1.33", "H -2.80 -0.14 1.55", "H -3.80 0.62 0.28", "C -0.13 0.96 2.79", "O -0.02 -0.06 1.83", "H -1.06 0.85 3.36", "H -0.12 1.95 2.33", "H 0.71 0.90 3.49", "H 0.73 0.62 -2.41", "H -2.46 -0.12 -1.58", "H 1.11 2.52 -1.57", "Al 0.30 -1.51 -3.32", "H -1.68 1.79 -1.55", "H 1.90 -1.84 -1.57", "H -0.44 -2.81 -1.57", "Al -1.53 0.57 -3.67", "H 3.16 0.16 -1.61", "O 3.49 3.14 -2.40", "O -1.74 2.03 -2.48", "O -2.65 -0.40 -2.49", "O -1.07 -1.02 -4.55", "O -0.83 -2.61 -2.43", "O 1.85 -1.99 -2.52", "O 1.41 -0.53 -4.55", "O 0.94 2.71 -2.50", "O 2.76 0.49 -2.43", "O -0.32 1.70 -4.57", "H -4.90 -1.37 -1.61", "O -4.60 1.59 -2.41", "H -6.98 1.41 -1.56", "H 4.24 3.76 -2.37", "H -3.85 2.21 -2.41"]}, "run_times": ["the ground state of a slab in VASP, in PBEsol and then r²SCAN and then HSE06, with its answer to a field (175 atoms): 2,375 s on 16 vCPUs (AMD EPYC).", "a core hole of a slab in VASP, in PBEsol and then r²SCAN and then HSE06, 4 runs (175 atoms): 1,263 to 2,654 s each on 16 vCPUs (AMD EPYC, Intel Xeon).", "a core hole of a slab in VASP, in r²SCAN and then HSE06 (175 atoms): 2,432 s on 16 vCPUs (AMD EPYC)."]}